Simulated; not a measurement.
{"formula": "Tl2CdCl4", "space_group": "Pbam", "property": "spin–orbit splittings at the band edges", "method": {"name": "r²SCAN with spin–orbit coupling", "program": "dft", "known_error": "In our tests on 11 semiconductors with no atom heavier than tellurium, r²SCAN's split-off energies were typically 5% under the measured ones (in Carrier and Wei, arXiv:cond-mat/0403409), while its gaps are usually too narrow, and its spin splittings have had only one test against measurement (Sakano et al., arXiv:1205.3005)."}, "notes": ["The bands, and so the gap, were made self-consistent with spin–orbit coupling, with no atom moved.", "The crystal has an inversion, which with time reversal keeps every level twofold, so no band's spins are split.", "Coordinates of k are in the reciprocal axes of the conventional cell.", "The remaining notes are on the crystal's structure and ground state.", "Without spin–orbit coupling, the gap in r²SCAN+rVV10 of a halide of Tl or Pb is typically about 10% too narrow.", "With spin–orbit coupling a gap in r²SCAN+rVV10 is usually too narrow, so it needn't be nearer the real one than the gap without."], "values": {"r²SCAN_gap_without_the_coupling_eV": 3.29, "r²SCAN_gap_with_the_coupling_eV": 3.1, "valence_top_at": "zone-boundary point k = (0, 0, 0.5)", "conduction_bottom_at": "zone-boundary point k = (0, 0, 0.5)", "valence_spin_splitting_meV": 0, "valence_spin_splitting_coefficient_α_eV_Å": 0, "conduction_spin_splitting_meV": 0, "conduction_spin_splitting_coefficient_α_eV_Å": 0}, "structure": {"cell": {"a": 8.301, "b": 11.776, "c": 4.011}, "sites": [["Tl", "4g", 0.0749, 0.3314, 0], ["Cd", "2b", 0, 0, 0.5], ["Cl", "4g", 0.1896, 0.0708, 0], ["Cl", "4h", 0.1394, 0.8046, 0.5]], "relaxed_in": "r²SCAN+rVV10", "starting_structure": "a calculated one from the Alexandria database"}, "ground_state": {"method": "r²SCAN+rVV10", "program": "dft", "energy_above_hull_meV_per_atom": 16, "magnetic_order": "none"}, "notes_on_the_results": {"notes": ["Without the coupling, neither edge is a threefold level that lies clear of the other bands, so no split-off energy is given."]}, "run_times": {"this_property": ["r²SCAN single point, 2 runs (14 atoms): 13 s (24 k-points) and 27 s (120 k-points) on 4 vCPUs (Intel Xeon).", "r²SCAN single point with band energies (14 atoms, 24 k-points, bands at 68 k-points): 6 s on 16 vCPUs (AMD EPYC).", "r²SCAN single point with band energies (14 atoms, 24 k-points, bands at 15 k-points): 18 s on 4 vCPUs (Intel Xeon).", "r²SCAN+SOC single point with band energies (14 atoms, 24 k-points, with a search for the band edges over many further k-points): 37 s on 16 vCPUs (Intel Xeon).", "Together these used 15 vCPU-minutes."]}}